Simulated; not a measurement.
{"formula": "MgPtSb", "space_group": "F-43m", "property": "electron–phonon coupling and superconductivity", "method": {"name": "Harmonic phonons and their coupling to the electrons by linear response in r²SCAN, without spin–orbit coupling, and then the isotropic Eliashberg equations, with an assumed μ* of 0.13, the conventional value (arXiv:cond-mat/9604124), which we take at the phonons' root mean square energy", "program": "dft", "known_error": "In our tests on 39 superconductors it gave 0.3 to 5.5 times the measured transition temperature, and typically 1.3 times, on 20 its λ was typically 1.5 times the value inferred from experiment, and a few metals that hardly superconduct, or don't, got transitions of up to 12 K."}, "notes": ["The mesh of phonons stands for a supercell 13 Å wide. The electrons' smearing of 0.4 eV, with which the phonons were calculated, can hide a weak charge-density wave. For the sums over the Fermi surface, the phonons and their coupling were interpolated onto a much denser mesh.", "Spin–orbit coupling is left out, which may matter with Pt.", "A transition temperature of zero means that none was found down to 0.1 K.", "Our own script gets the gap at 0 K, which is Δ and not 2Δ, from the isotropic transition by Mitrović's fit, the coherence length from that gap, and the penetration depth from λ and the plasma energy, as means over directions for a crystal without defects."], "caution": "Some of these results are doubtful; see the notes after them.", "structure": {"cell": {"a": 6.293}, "sites": [["Mg", "4a", 0, 0, 0], ["Pt", "4c", 0.25, 0.25, 0.25], ["Sb", "4b", 0.5, 0.5, 0.5]], "relaxed_in": "r²SCAN", "starting_structure": "a calculated one from the Materials Project"}, "values": {"electron_phonon_coupling_lambda": 0.4, "lambda_by_the_element_that_moves": {"Mg": 0.06, "Pt": 0.19, "Sb": 0.15}, "three_lowest_branches_share_of_lambda_percent": 52, "most_strongly_coupled_share_of_the_zone_that_gives_half_of_lambda_percent": 36, "superconducting_temperature_K": 0.21, "superconducting_temperature_at_other_mu_star_K": {"0.10": 0.51, "0.16": 0}, "superconducting_temperature_anisotropic_K": 0.22, "superconducting_temperature_by_mcmillans_formula_K": 0.25, "superconducting_temperature_by_allen_and_dynes_formula_K": 0.26, "superconducting_gap_meV": 0.032, "london_penetration_depth_nm": 37, "coherence_length_nm": 4100, "sommerfeld_coefficient_with_phonon_enhancement_mJ_per_K2_per_mol_of_formula_units": 4.0, "states_of_both_spins_at_fermi_level_per_eV_per_atom": 0.4, "plasma_energy_eV": 6.3, "root_mean_square_fermi_speed_1e6_m_per_s": 0.88, "coupling_weighted_logarithmic_mean_phonon_energy_meV": 12, "coupling_weighted_root_mean_square_phonon_energy_meV": 16, "lambda_times_mean_square_phonon_energy_meV2": 100, "phonon_energy_below_which_half_of_lambda_lies_meV": 12, "highest_phonon_energy_meV": 32}, "ground_state": {"method": "r²SCAN", "program": "dft", "energy_above_hull_meV_per_atom": 0, "magnetic_order": "none"}, "notes_on_the_results": {"notes": ["The anisotropic transition temperature is from equations that let the gap vary over the Fermi surface, and follow the density of states away from the Fermi level. At a quarter of that temperature, the middle 90% of the states at the Fermi level have gaps of 0.030 to 0.035 meV, a spread of 18% of their mean. With a transition under 1 K, that spread is unsure, and isn't among the values.", "With an eighth of the points on the mesh for the Fermi surface, λ comes out within 1%, and the transition within 0.1 K. The full mesh's density of states is within 3% of the converged one. The phonons' own mesh wasn't refined. The phonons were calculated directly at none of the wavevectors that would double the primitive cell, so an instability there could be missed."]}, "run_times": {"this_property": ["r²SCAN single point (3 atoms, 5×5×5 k-mesh): 6 s on 4 vCPUs (AMD EPYC).", "r²SCAN relaxation, 2 runs (3 atoms): 9 s (9×9×9 k-mesh, 3 steps) and 10 s (15×15×15 k-mesh, 2 steps) on 4 vCPUs (AMD EPYC).", "r²SCAN DFPT electron–phonon coupling with its ground state, Boltzmann resistivity and Eliashberg equations (3 atoms, 9×9×9 k-mesh, 3×3×3 q-mesh, 22×22×22 fine k- and q-mesh): 8.1 min on 16 vCPUs (AMD EPYC).", "Together these used 2.2 vCPU-hours."]}}